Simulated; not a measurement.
{"series": "Ir(Cp)* → Ir(cyclo[CCHCHCHCH])* + H* (Cp is cyclopentadienyl, C5H5), on the clean faces of conductors", "what_changes": "the face", "about": "These values are gathered from the members' own records, and the series may have further members that aren't given here. A pair of members is compared in the methods that have both. The methods disagree on it if two put it in opposite orders, each by more than any stated margin, and it's otherwise too close to tell if one is within that margin. Signs are counted likewise. A percentage is null where the mean size is within the margin. Agreement between methods doesn't show that they're right.", "quantities": [{"quantity": "the reaction's energy, in eV", "methods_and_checks": ["Plane-wave PAW DFT. rev-vdW-DF2 made the structures and vibrations, from starts that learned potentials proposed, and r²SCAN+rVV10, optB88-vdW and RPBE are single points on those structures. optB88-vdW is close kin to rev-vdW-DF2, so their agreement shows little, and RPBE has no dispersion, so it binds large fragments too weakly. A star marks what is adsorbed. Each fragment is alone in its cell on a clean face, where a film that grows is crowded and rough. Energies are electronic, with no zero-point energy unless they say so. Against 9 binding energies of H, O and small molecules on Ru, Rh and Ir, derived from measurements, the mean absolute error was 0.33 eV (29% of the mean size) in rev-vdW-DF2, 0.49 (43%) in r²SCAN+rVV10, 0.33 (29%) in optB88-vdW and 0.29 (25%) in RPBE. In rev-vdW-DF2, all of them were too strong. RPBE's error is mostly that of NH₃ and two alkanes, which it binds too weakly or not at all. In rev-vdW-DF2, 7 differences between them of over 0.2 eV (0.61 on average) were 25% off, and 100% had the right sign. So rev-vdW-DF2 missed our pass mark (0.2 eV and 25%, with differences under 50% off and 85% right in sign). Trends between faces are barely tested. No measured case had a halogen, a precursor or a large ligand, or was on Mo or a compound. In all 26 whole reactions that were checked against tabulated enthalpies (of metal halides, carbonyls and RuO₄), all four methods put the way from the gaseous precursor to the film too far uphill, by a mean 1.6 to 1.9 eV a molecule (47% to 57% of the mean size). Their spread doesn't show this error, and how it's shared among the steps is unknown."], "members": [{"member": "Ir(100)", "note": "Ir(cyclo[CCHCHCHCH])* has a ring that lies on the slab, and holds its Ir by only one carbon, so it's well on the way to splitting.", "rev-vdW-DF2": 0.17, "r²SCAN+rVV10": 0.06, "optB88-vdW": 0.31, "RPBE": 0.92}, {"member": "Ir(111)", "note": "Ir(cyclo[CCHCHCHCH])* has a ring that lies on the slab, and holds its Ir by only one carbon, so it's well on the way to splitting.", "rev-vdW-DF2": 0.62, "r²SCAN+rVV10": 0.55, "optB88-vdW": 0.75, "RPBE": 1.4}, {"member": "Ir(211)", "note": "Ir(cyclo[CCHCHCHCH])* has a ring that lies on the slab, and holds its Ir by only one carbon, so it's well on the way to splitting.", "rev-vdW-DF2": -0.19, "r²SCAN+rVV10": -0.32, "optB88-vdW": -0.08, "RPBE": 0.03}, {"member": "IrAl(110)", "rev-vdW-DF2": 0.19, "r²SCAN+rVV10": 0.12, "optB88-vdW": 0.33, "RPBE": 0.43}, {"member": "IrSi(011)", "rev-vdW-DF2": 0.48, "r²SCAN+rVV10": 0.53, "optB88-vdW": 0.52, "RPBE": 0.98}], "agreement": {"margin": 0.05, "all methods but RPBE": {"on_each_member's_sign": {"agree": 5, "disagree": 0}, "on_each_pair's_order": {"agree": 8, "disagree": 0, "too_close_to_tell": 2}}, "all methods": {"on_each_member's_sign": {"agree": 4, "disagree": 0, "too_close_to_tell": 1}, "on_each_pair's_order": {"agree": 8, "disagree": 1, "too_close_to_tell": 1}}, "r²SCAN+rVV10 against rev-vdW-DF2": {"on_each_member's_sign": {"agree": 5, "disagree": 0}, "on_each_pair's_order": {"agree": 8, "disagree": 0, "too_close_to_tell": 2}, "mean_difference": -0.066, "mean_absolute_difference_as_percent_of_the_mean_size": 26.1, "mean_absolute_difference_in_changes_between_members_as_percent_of_their_mean_size": 20.7}, "optB88-vdW against rev-vdW-DF2": {"on_each_member's_sign": {"agree": 5, "disagree": 0}, "on_each_pair's_order": {"agree": 9, "disagree": 0, "too_close_to_tell": 1}, "mean_difference": 0.112, "mean_absolute_difference_as_percent_of_the_mean_size": 33.9, "mean_absolute_difference_in_changes_between_members_as_percent_of_their_mean_size": 11.9}, "RPBE against rev-vdW-DF2": {"on_each_member's_sign": {"agree": 4, "disagree": 0, "too_close_to_tell": 1}, "on_each_pair's_order": {"agree": 9, "disagree": 0, "too_close_to_tell": 1}, "mean_difference": 0.498, "mean_absolute_difference_as_percent_of_the_mean_size": 150.9, "mean_absolute_difference_in_changes_between_members_as_percent_of_their_mean_size": 84.5}}}, {"quantity": "the barrier, as the rise from the reactants to the highest of them, the top and the products, in eV", "methods_and_checks": ["Plane-wave PAW DFT. rev-vdW-DF2 made the structures and vibrations, from starts that learned potentials proposed, and r²SCAN+rVV10, optB88-vdW and RPBE are single points on those structures. optB88-vdW is close kin to rev-vdW-DF2, so their agreement shows little, and RPBE has no dispersion, so it binds large fragments too weakly. A star marks what is adsorbed. Each fragment is alone in its cell on a clean face, where a film that grows is crowded and rough. Energies are electronic, with no zero-point energy unless they say so. Against 15 barriers of small molecules on Ru, Rh, Ir and NiAl, derived from measurements (three are those of functionals that match molecular beams, one of them RPBE), the mean absolute error was 0.41 eV (46% of the mean size) in rev-vdW-DF2, 0.50 (55%) in r²SCAN+rVV10, 0.35 (39%) in optB88-vdW and 0.16 (18%) in RPBE. On average rev-vdW-DF2 put the 7 from the gas 0.56 eV (77%) too low, the 5 splittings on the surface 0.29 eV (31%) too low and the 3 recombinations 0.28 eV (22%) too high. In rev-vdW-DF2, 29 differences between them of over 0.2 eV (0.87 on average) were 58% off, and 86% had the right sign. So rev-vdW-DF2 missed our pass mark (0.2 eV and 25%, with differences under 50% off and 85% right in sign). RPBE met it. Trends between faces are barely tested. No measured case had a halogen, a precursor or a large ligand, or was on Mo or a silicide. In all 26 whole reactions that were checked against tabulated enthalpies (of metal halides, carbonyls and RuO₄), all four methods put the way from the gaseous precursor to the film too far uphill, by a mean 1.6 to 1.9 eV a molecule (47% to 57% of the mean size). Their spread doesn't show this error, and how it's shared among the steps is unknown."], "members": [{"member": "Ir(100)", "note": "Ir(cyclo[CCHCHCHCH])* has a ring that lies on the slab, and holds its Ir by only one carbon, so it's well on the way to splitting.", "rev-vdW-DF2": 1.31, "r²SCAN+rVV10": 1.29, "optB88-vdW": 1.46, "RPBE": 1.86}, {"member": "Ir(111)", "note": "Ir(cyclo[CCHCHCHCH])* has a ring that lies on the slab, and holds its Ir by only one carbon, so it's well on the way to splitting.", "rev-vdW-DF2": 1.43, "r²SCAN+rVV10": 1.45, "optB88-vdW": 1.51, "RPBE": 1.75}, {"member": "Ir(211)", "note": "Ir(cyclo[CCHCHCHCH])* has a ring that lies on the slab, and holds its Ir by only one carbon, so it's well on the way to splitting.", "rev-vdW-DF2": 0.68, "r²SCAN+rVV10": 0.63, "optB88-vdW": 0.77, "RPBE": 0.78}, {"member": "IrAl(110)", "rev-vdW-DF2": 1.12, "r²SCAN+rVV10": 1.07, "optB88-vdW": 1.28, "RPBE": 1.35}, {"member": "IrSi(011)", "rev-vdW-DF2": 1.57, "r²SCAN+rVV10": 1.74, "optB88-vdW": 1.59, "RPBE": 1.93}], "agreement": {"margin": 0.05, "all methods but RPBE": {"on_each_member's_sign": {"agree": 5, "disagree": 0}, "on_each_pair's_order": {"agree": 9, "disagree": 0, "too_close_to_tell": 1}}, "all methods": {"on_each_member's_sign": {"agree": 5, "disagree": 0}, "on_each_pair's_order": {"agree": 9, "disagree": 1}}, "r²SCAN+rVV10 against rev-vdW-DF2": {"on_each_member's_sign": {"agree": 5, "disagree": 0}, "on_each_pair's_order": {"agree": 10, "disagree": 0}, "mean_difference": 0.014, "mean_absolute_difference_as_percent_of_the_mean_size": 5.1, "mean_absolute_difference_in_changes_between_members_as_percent_of_their_mean_size": 24.4}, "optB88-vdW against rev-vdW-DF2": {"on_each_member's_sign": {"agree": 5, "disagree": 0}, "on_each_pair's_order": {"agree": 9, "disagree": 0, "too_close_to_tell": 1}, "mean_difference": 0.1, "mean_absolute_difference_as_percent_of_the_mean_size": 8.2, "mean_absolute_difference_in_changes_between_members_as_percent_of_their_mean_size": 16.7}, "RPBE against rev-vdW-DF2": {"on_each_member's_sign": {"agree": 5, "disagree": 0}, "on_each_pair's_order": {"agree": 9, "disagree": 1}, "mean_difference": 0.312, "mean_absolute_difference_as_percent_of_the_mean_size": 25.5, "mean_absolute_difference_in_changes_between_members_as_percent_of_their_mean_size": 49.3}}}]}